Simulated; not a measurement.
{"formula": "Ba8Sr2Ga", "space_group": "C2/m", "property": "magnetic ground state among collinear orders", "method": {"name": "r²SCAN", "program": "dft", "known_error": "On metals with no moment on V to Ni or in an f shell in our tests, it told rightly whether a magnet has a net moment or is an antiferromagnet in 4 of 7, gave moments to 7 of 18 that have no magnetic order, and made weak magnets' moments several times too large. Its competing phases and elements may have used any of our builds. Put on one zero, their energies agreed within 0.13 meV per atom in nine of ten, but about one magnetic run in fifty ended in another state."}, "notes": ["The moments are spins alone, and a site's is that within a sphere whose radius is about 0.4 of its atom's shortest bond.", "A label such as Ba2 counts that element's sites, in the structure's order."], "caution": "Some of these results are doubtful; see the notes after them.", "structure": {"cell": {"a": 23.022, "b": 6.43, "c": 8.635, "beta": 94.74}, "sites": [["Ba", "4i", 0.0877, 0, 0.3561], ["Ba", "4i", 0.1293, 0, 0.858], ["Ba", "4i", 0.3138, 0, 0.8704], ["Ba", "4i", 0.4814, 0, 0.2156], ["Sr", "4i", 0.2878, 0, 0.375], ["Ga", "2a", 0, 0, 0]], "relaxed_in": "r²SCAN", "starting_structure": "a calculated one from the Alexandria database"}, "values": {"magnetic_order": "antiferromagnetic", "kind_of_order_is_decided_in_this_method": true, "net_moment_μB_per_formula_unit": 0.0, "site_moments_μB": {"Ba2": [0.03, -0.03], "Ba4": [0.05, -0.05], "Sr": [0.05, -0.05], "Ga": [0.23, -0.23]}}, "ground_state": {"method": "r²SCAN", "program": "dft", "energy_above_hull_meV_per_atom": 55}, "notes_on_the_results": {"notes": ["By their coarse meshes of k-points, the list's energies can be several meV off.", "Spins are opposed in all of the Ga–Ga pairs at 6.43 Å and in all at 8.64 Å. The spins form alternating (1 1 −1) layers, 5.1 Å apart. DFT often gives a metal weak moments that the real one lacks, so this one's may not be real.", "This is the lowest state found from 12 collinear starts. The list's distances and energies, per Ga, are from rougher runs with fewer k-points, on one structure close to the final one. With the two compared states relaxed and with the full k-points, this state lies 38 meV per Ga below parallel spins. The list leaves out further states, from −54 up.", "In its magnetic order, a distortion strains the crystal by up to 0.3% and shifts atoms by up to 0.07 Å, which is averaged out in the structure that is given."]}}